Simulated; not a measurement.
{"formula": "LaAmBr4", "space_group": "C2/c", "property": "band gap", "method": {"name": "HSE06, without phonons or spin–orbit coupling", "program": "dft", "known_error": "In our tests HSE06 left no gap in two magnets that are measured to have one of about 1 eV or more."}, "notes": ["The calculation keeps the crystal's symmetry, so it could miss a gap that needs orbitals or charges to order, or atoms to pair.", "The remaining notes are on the crystal's structure and ground state.", "Nearly all the compounds of Am from which the hull is built are copies of like elements' compounds, so a missing competing phase is likelier than usual.", "In our tests against measurement, r²SCAN bound trivalent americium too weakly, by about 0.8 eV for each Am atom, and tetravalent by 0.4. So it can make americium divalent where it really isn't.", "r²SCAN puts the filled 5f levels of americium too high and the empty ones too low, so the real gap may be much wider than r²SCAN's, as it was by 1.5 to 2 eV in our tests of three dioxides.", "The ground state's two gaps alone don't show whether spin–orbit coupling has inverted the bands.", "r²SCAN+rVV10 can choose the wrong magnetic order, or give one to a crystal that really has none."], "caution": "Some of these results are doubtful; see the notes after them.", "values": {"band_gap_eV": 0.0}, "structure": {"cell": {"a": 9.518, "b": 13.528, "c": 7.071, "beta": 125.57}, "sites": [["La", "4e", 0, 0.003, 0.25], ["Am", "4e", 0, 0.6341, 0.25], ["Br", "8f", 0.1224, 0.1812, 0.0854], ["Br", "8f", 0.1894, 0.4386, 0.2563]], "relaxed_in": "r²SCAN+rVV10", "starting_structure": "a guess, made by putting other elements into another crystal's structure, with its cell estimated from like compounds, by learned potentials and a fit to DFT's volumes"}, "ground_state": {"method": "r²SCAN+rVV10", "program": "dft", "energy_above_hull_meV_per_atom": 0, "band_gap_eV": 0.42, "band_gap_with_spin_orbit_eV": 0.43, "magnetic_order": "antiferromagnetic"}, "notes_on_the_results": {"notes": ["HSE06's gap comes out well under the semilocal one, so its electrons may have settled in another state.", "The bands touch, cross or nearly do, so any gap is under 0.05 eV.", "The band edges aren't followed once the gap has closed, so how far the bands overlap or have crossed is unknown."]}, "run_times": {"this_property": ["HSE06 single point with band energies, 2 runs (24 atoms, 12 k-points, bands at 8 k-points, spin-polarised): 14 min each on 32 vCPUs (Intel Xeon).", "PBEsol+U single point, 3 runs (24 atoms, 4 k-points, spin-polarised): 27 to 31 s each on 4 vCPUs (Intel Xeon), summing to 89 s.", "PBEsol+U search for the lowest filling of the orbitals (24 atoms, 4 k-points, spin-polarised, light settings): 19 s on 4 vCPUs (Intel Xeon).", "Together these used 15 vCPU-hours."]}}